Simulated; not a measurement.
{"material": "amorphous SiO₂/largely crystalline HfO₂ with an oxide layer of 75% Tc and 25% Be", "family": "dipole layers between amorphous silica and largely crystalline hafnia", "design": {"dopant": "Be", "codopant": "Tc", "share": 75}, "added_cations_1e14_per_cm2": {"Be": 1.81, "Tc": 5.44}, "method": "Learned potentials made this structure. NEP89 quenched the two films, and PET-MAD relaxed them, and then, with every mass set to 25 u, melted the middle of the stack at 5000 K, held it at 3200 K for 4.5 ps, cooled it to 1400 K in 9 ps and then to 100 K, and relaxed it. r²SCAN at 500 eV (PAW, Γ point, dipole correction) then relaxed it for up to 12 steps, towards 0.12 eV/Å. Atoms tagged 0 stayed where the potentials put them, and those tagged 2 moved as one body. The undoped stacks' and crystalline oxides' values were calculated beforehand in the DFT code, with the same PAW files. A threshold shift is the vacuum step of a blank, which is the same stack with a layer of HfO₂, less this stack's. In trials with Tc alone, no chain of bonds joined the silica to the hafnia in 8 of 11 cells. The shift of such a cell is that of two separate faces with the oxide between them, and not of a bonded gate stack.", "check_against_measurements": "This method missed its check: for six elements, differences between mean shifts were 0.32 V off, where 0.25 was allowed and predicting no change gives 0.44. That supports a large change's direction, and not its size. The other quantities are unchecked. No measured shift was compared for Be. No measured shift was compared for Tc.", "limits": "There is no silicon channel, gate metal or fixed charge, and the layer was put at the interface by hand. The potentials have no explicit long-range electrostatics. PET-MAD's energies favour large dipoles more than r²SCAN's do, so it probably exaggerates differences between layers. The slab's free faces can set its gap. The melt's height is fixed by an assumed volume for each oxide, which the added thickness mostly repeats.", "note": "This is one small glass. Its step scatters from glass to glass by 0.6 to 1.2 V, depending on the layer, so only the mean of many is a prediction. A state's shares are as the DFT code divides it among the atoms, and another division would give other shares.", "zero_of_the_shifts": "The blank only adds HfO₂ to HfO₂, which should shift nothing, yet its vacuum step lies 0.26 ± 0.05 V from that of the stack with no layer, for an unknown cause. So the zero of these shifts is unsure by about that much, and those from the blank were mostly more negative than the measured ones.", "r2SCAN": {"vacuum_step_hafnia_less_silica_eV": -1.46, "slab_gap_eV": 1.528, "highest_filled_state_shares": {"Si": 0.04, "O": 0.93, "Hf": 0.0, "Tc": 0.0, "Be": 0.02}, "lowest_empty_state_shares": {"Si": 0.0, "O": 0.5, "Hf": 0.02, "Tc": 0.48, "Be": 0.0}, "threshold_shift_V": -0.319, "largest_force_left_eV_per_angstrom": 0.371, "dopants": {"Be": {"effective_coordination_number": 2.88, "oxygen_bond_angstrom": 1.516, "share_of_its_oxygens_on_Si": 0.67, "share_of_its_oxygens_on_Hf": 0.17}, "Tc": {"effective_coordination_number": 3.87, "oxygen_bond_angstrom": 1.717, "share_of_its_oxygens_on_Si": 0.0, "share_of_its_oxygens_on_Hf": 0.48}}, "Si_O_Si_bridges": 46, "oxygens_on_one_Si": 4, "O_O_bonds": 0}, "structure_from_the_learned_potentials": {"cell_angstrom": [10.5, 10.5, 31.0], "elements": "Si O O Si O O O O O O O O O O Si O O O O Si O Si O Si O O O Si O O Si O Si Si O O O O O Si O O Si Si Si Si Si O O O O O O Si Si O O O Si Si Si Si O O O O O O Si Si O O O O O Hf O O Hf Hf O O O Hf Hf O Hf O Hf O O Hf O O O O O O O O O O Hf Hf O Hf O Hf Hf Hf O O Hf O O O O O O O O Hf O O O O O O Hf O O Hf O Hf Hf O Hf O Hf Hf Hf O O O Tc O O Be O Tc Tc O O O O O O O O O O O Tc O Tc O O O Be O O O O O Tc", "tags": "0110000011001011011111110101001001100110111010111110011011000011000001101222211212122212221112222212212111211111211122111211212112221111222121221111111111111111111111111111111", "positions_angstrom": [[5.218, 5.362, 7.93], [2.19, 3.556, 12.295], [8.379, 3.633, 9.294], [4.324, 3.213, 6.041], [1.137, 1.319, 5.857], [6.629, 0.207, 6.06], [0.399, 10.289, 8.011], [4.559, 6.758, 7.371], [2.911, 4.017, 9.836], [2.74, 0.922, 12.615], [2.836, 3.386, 5.4], [2.194, 7.564, 6.587], [0.831, 8.164, 9.906], [7.838, 1.337, 8.177], [1.686, 3.094, 9.315], [9.678, 6.052, 9.959], [4.456, 1.588, 6.17], [9.01, 9.148, 9.657], [5.907, 7.162, 11.819], [9.622, 0.767, 13.331], [5.412, 5.629, 9.49], [4.444, 9.804, 9.322], [3.936, 0.337, 10.447], [6.794, 2.067, 12.444], [0.028, 6.51, 5.439], [9.771, 9.917, 12.233], [10.154, 7.907, 7.592], [0.384, 6.818, 10.749], [5.563, 3.87, 5.165], [4.366, 4.037, 7.464], [1.679, 2.028, 12.033], [4.326, 9.26, 6.219], [7.028, 4.199, 5.867], [9.545, 4.73, 9.026], [10.195, 7.297, 12.138], [3.38, 8.829, 8.583], [7.637, 2.713, 6.075], [5.537, 8.81, 9.943], [5.332, 1.39, 12.632], [1.472, 2.885, 6.136], [6.894, 3.324, 13.395], [7.325, 9.501, 11.619], [5.892, 8.712, 11.508], [0.607, 7.782, 6.269], [2.757, 4.725, 11.298], [0.201, 0.11, 6.39], [8.681, 10.063, 10.936], [6.934, 4.929, 11.461], [0.266, 1.786, 12.816], [8.107, 1.185, 12.972], [4.748, 9.425, 12.429], [1.792, 2.91, 7.727], [9.182, 0.542, 6.078], [5.624, 5.718, 11.094], [7.984, 2.096, 9.626], [9.522, 5.233, 7.488], [6.834, 2.164, 10.777], [1.547, 1.864, 10.394], [10.381, 8.952, 8.824], [7.81, 1.194, 6.575], [5.103, 0.162, 6.612], [3.623, 8.076, 7.158], [0.338, 3.921, 9.485], [9.001, 1.064, 10.412], [5.194, 0.178, 8.219], [0.514, 9.245, 5.555], [6.644, 5.122, 7.162], [0.252, 3.848, 5.663], [9.777, 5.136, 5.901], [4.185, 0.419, 12.064], [4.206, 5.233, 11.761], [8.309, 4.967, 5.179], [7.017, 2.354, 18.506], [5.416, 8.432, 24.01], [5.417, 5.713, 23.826], [1.919, 6.967, 25.407], [1.918, 5.714, 23.826], [8.977, 2.133, 20.228], [8.877, 5.935, 21.667], [5.414, 1.712, 25.399], [7.206, 9.773, 22.196], [3.664, 0.419, 25.764], [3.627, 10.243, 22.104], [7.165, 9.549, 24.296], [0.166, 4.304, 24.313], [1.913, 3.187, 24.017], [9.955, 9.201, 16.274], [7.162, 2.859, 25.833], [8.912, 1.712, 25.402], [8.915, 3.19, 24.02], [0.677, 2.403, 18.564], [3.711, 3.605, 20.194], [7.194, 4.534, 22.176], [7.165, 8.113, 25.829], [1.909, 0.463, 23.812], [8.92, 5.718, 23.832], [8.912, 0.465, 23.813], [1.918, 8.434, 24.009], [8.238, 8.038, 16.522], [0.163, 2.858, 25.835], [5.414, 0.461, 23.812], [7.183, 1.791, 21.906], [3.665, 4.302, 24.306], [1.82, 0.579, 21.738], [0.117, 4.575, 22.199], [5.331, 5.896, 21.757], [3.667, 8.115, 25.828], [1.941, 6.056, 21.63], [7.169, 3.242, 20.489], [0.147, 3.33, 20.587], [6.964, 7.082, 21.71], [3.675, 4.46, 22.124], [5.416, 6.965, 25.408], [5.757, 9.894, 20.061], [5.534, 4.72, 20.14], [9.871, 5.66, 15.666], [7.162, 0.417, 25.768], [3.669, 5.67, 25.78], [2.321, 2.122, 20.578], [8.854, 9.861, 20.191], [5.119, 2.218, 20.595], [3.666, 9.55, 24.292], [8.933, 4.548, 20.232], [0.186, 1.847, 22.0], [7.166, 5.67, 25.786], [1.023, 0.072, 17.027], [8.916, 8.436, 24.018], [0.213, 9.768, 22.074], [8.924, 0.734, 21.69], [5.416, 3.186, 24.014], [0.174, 5.671, 25.789], [1.912, 1.712, 25.4], [6.432, 7.601, 18.718], [5.487, 0.522, 21.617], [7.23, 8.638, 20.427], [0.182, 7.087, 21.848], [0.167, 9.552, 24.294], [0.161, 0.417, 25.769], [8.918, 6.969, 25.414], [10.466, 8.502, 20.327], [7.165, 4.304, 24.311], [3.644, 3.933, 18.177], [3.663, 2.859, 25.829], [0.17, 8.115, 25.828], [7.488, 1.376, 17.114], [7.9, 5.834, 13.797], [1.285, 10.326, 19.755], [7.211, 4.656, 12.887], [1.104, 7.943, 16.197], [9.584, 6.118, 14.094], [1.576, 7.232, 17.814], [1.166, 5.618, 17.676], [3.287, 1.094, 18.207], [2.122, 2.539, 16.204], [0.014, 8.473, 18.217], [4.814, 3.0, 15.768], [8.036, 2.406, 15.914], [3.238, 7.401, 17.687], [1.704, 5.96, 11.122], [1.818, 4.639, 20.222], [9.787, 8.011, 14.362], [3.049, 5.065, 15.577], [7.07, 6.905, 17.245], [1.587, 7.362, 19.741], [3.405, 3.649, 16.416], [10.412, 4.967, 13.204], [5.815, 6.616, 16.179], [8.749, 0.15, 17.371], [10.001, 8.539, 12.929], [9.863, 0.088, 14.751], [8.868, 7.312, 20.12], [7.797, 5.433, 17.574], [3.707, 6.987, 21.562], [6.148, 0.547, 16.538], [1.626, 0.965, 18.371]]}, "structure_after_r2SCAN": {"cell_angstrom": [10.5, 10.5, 31.0], "elements": "Si O O Si O O O O O O O O O O Si O O O O Si O Si O Si O O O Si O O Si O Si Si O O O O O Si O O Si Si Si Si Si O O O O O O Si Si O O O Si Si Si Si O O O O O O Si Si O O O O O Hf O O Hf Hf O O O Hf Hf O Hf O Hf O O Hf O O O O O O O O O O Hf Hf O Hf O Hf Hf Hf O O Hf O O O O O O O O Hf O O O O O O Hf O O Hf O Hf Hf O Hf O Hf Hf Hf O O O Tc O O Be O Tc Tc O O O O O O O O O O O Tc O Tc O O O Be O O O O O Tc", "tags": "0110000011001011011111110101001001100110111010111110011011000011000001101222211212122212221112222212212111211111211122111211212112221111222121221111111111111111111111111111111", "positions_angstrom": [[5.218, 5.362, 7.93], [2.196, 3.596, 12.267], [8.395, 3.65, 9.288], [4.324, 3.213, 6.041], [1.137, 1.319, 5.857], [6.629, 0.207, 6.06], [0.399, 10.289, 8.011], [4.559, 6.758, 7.371], [2.918, 4.073, 9.811], [2.711, 0.952, 12.599], [2.836, 3.386, 5.4], [2.194, 7.564, 6.587], [0.838, 8.19, 9.909], [7.838, 1.337, 8.177], [1.702, 3.134, 9.302], [9.698, 6.076, 9.974], [4.456, 1.588, 6.17], [9.009, 9.158, 9.657], [5.862, 7.19, 11.843], [9.588, 0.893, 13.218], [5.412, 5.64, 9.49], [4.436, 9.81, 9.319], [3.923, 0.344, 10.44], [6.752, 2.138, 12.387], [0.028, 6.51, 5.439], [9.754, 9.977, 12.223], [10.154, 7.907, 7.592], [0.393, 6.856, 10.775], [5.563, 3.87, 5.165], [4.366, 4.037, 7.464], [1.689, 2.075, 11.986], [4.326, 9.26, 6.219], [7.028, 4.199, 5.867], [9.558, 4.757, 9.034], [10.238, 7.339, 12.17], [3.38, 8.829, 8.583], [7.637, 2.713, 6.075], [5.528, 8.83, 9.956], [5.29, 1.472, 12.593], [1.472, 2.885, 6.136], [6.924, 3.401, 13.317], [7.323, 9.5, 11.616], [5.877, 8.737, 11.52], [0.607, 7.782, 6.269], [2.777, 4.765, 11.281], [0.201, 0.11, 6.39], [8.66, 10.083, 10.919], [7.016, 5.036, 11.417], [0.23, 1.892, 12.686], [8.054, 1.23, 12.893], [4.754, 9.484, 12.442], [1.792, 2.91, 7.727], [9.182, 0.542, 6.078], [5.649, 5.744, 11.096], [7.974, 2.121, 9.603], [9.522, 5.233, 7.488], [6.796, 2.205, 10.723], [1.596, 1.888, 10.356], [10.381, 8.952, 8.824], [7.81, 1.194, 6.575], [5.103, 0.162, 6.612], [3.623, 8.076, 7.158], [0.347, 3.942, 9.496], [8.978, 1.086, 10.4], [5.194, 0.178, 8.219], [0.514, 9.245, 5.555], [6.644, 5.122, 7.162], [0.252, 3.848, 5.663], [9.777, 5.136, 5.901], [4.165, 0.46, 12.053], [4.239, 5.226, 11.756], [8.309, 4.967, 5.179], [6.916, 2.91, 18.318], [5.309, 9.05, 23.875], [5.31, 6.33, 23.691], [1.812, 7.585, 25.272], [1.811, 6.331, 23.691], [8.851, 2.743, 20.074], [8.746, 6.54, 21.536], [5.307, 2.33, 25.264], [7.1, 10.384, 22.06], [3.557, 1.036, 25.629], [3.533, 10.848, 21.983], [7.058, 10.167, 24.161], [0.059, 4.922, 24.178], [1.806, 3.805, 23.882], [9.866, 9.655, 16.274], [7.056, 3.477, 25.698], [8.806, 2.33, 25.266], [8.809, 3.808, 23.885], [0.626, 3.042, 18.421], [3.618, 4.205, 20.012], [7.084, 5.136, 22.03], [7.058, 8.731, 25.694], [1.802, 1.081, 23.677], [8.813, 6.336, 23.697], [8.806, 1.083, 23.678], [1.811, 9.052, 23.874], [8.153, 8.498, 16.532], [0.057, 3.476, 25.7], [5.307, 1.079, 23.676], [7.084, 2.398, 21.768], [3.559, 4.92, 24.171], [1.734, 1.183, 21.6], [-0.012, 5.175, 22.05], [5.215, 6.5, 21.62], [3.56, 8.733, 25.693], [1.839, 6.631, 21.517], [7.033, 3.832, 20.345], [-0.007, 3.973, 20.411], [6.835, 7.694, 21.571], [3.567, 5.052, 21.98], [5.31, 7.583, 25.273], [5.678, 10.537, 19.915], [5.42, 5.327, 19.997], [9.63, 6.069, 16.042], [7.056, 1.035, 25.633], [3.562, 6.288, 25.646], [2.306, 2.608, 20.308], [8.775, 10.462, 20.083], [5.041, 2.838, 20.458], [3.56, 10.168, 24.157], [8.81, 5.176, 20.073], [0.118, 2.468, 21.791], [7.06, 6.288, 25.651], [0.843, 0.697, 17.027], [8.81, 9.054, 23.883], [0.126, 10.384, 21.958], [8.831, 1.355, 21.553], [5.309, 3.804, 23.879], [0.067, 6.289, 25.654], [1.806, 2.33, 25.265], [6.236, 8.202, 18.638], [5.385, 1.134, 21.482], [7.128, 9.265, 20.304], [0.066, 7.678, 21.752], [0.061, 10.17, 24.159], [0.054, 1.035, 25.634], [8.812, 7.586, 25.279], [10.367, 9.081, 20.252], [7.059, 4.922, 24.176], [3.608, 4.5, 18.012], [3.557, 3.477, 25.694], [0.064, 8.732, 25.693], [7.566, 2.051, 16.923], [8.392, 5.647, 13.652], [1.255, 10.858, 19.66], [7.412, 4.688, 12.802], [1.119, 8.555, 16.153], [9.795, 6.342, 14.408], [1.618, 7.882, 17.778], [1.35, 6.243, 17.599], [3.15, 1.723, 17.921], [2.183, 3.401, 15.793], [-0.032, 9.009, 18.163], [4.904, 3.839, 15.581], [8.446, 3.121, 15.99], [3.256, 8.209, 17.729], [1.718, 5.993, 11.127], [1.722, 5.196, 20.103], [9.748, 8.225, 14.409], [3.2, 5.958, 15.542], [6.758, 7.559, 17.101], [1.518, 7.931, 19.69], [3.463, 4.432, 16.209], [11.174, 5.536, 13.969], [5.536, 7.667, 15.978], [8.604, 0.65, 17.265], [9.979, 8.59, 12.911], [9.829, 0.381, 14.7], [8.758, 7.923, 20.007], [7.15, 5.948, 17.289], [3.587, 7.591, 21.475], [6.303, 1.464, 16.0], [1.541, 1.571, 18.326]]}, "run_times": ["melt and quench of 2 cells with the learned potential PET-MAD, 64 runs (175 atoms): 2,237 to 7,540 s each on 4 vCPUs (AMD EPYC, Intel Xeon).", "r²SCAN relaxation, 126 runs (175 atoms): 213 to 1,659 s each on 16 vCPUs (AMD EPYC, Intel Xeon).", "HSE06 single point, 3 runs (175 atoms): 982 to 1,616 s each on 16 vCPUs (AMD EPYC, Intel Xeon)."]}